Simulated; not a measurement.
{"formula": "La2OSeCl2", "space_group": "Pmc2_1", "property": "relaxed structure and formation energy", "method": {"name": "r²SCAN", "program": "dft", "known_error": "On oxides and halides in our tests, it missed measured formation enthalpies by 0.07 eV per atom and volumes by 1% on average. Its competing phases and elements may have used any of our builds. Put on one zero, their energies agreed within 0.13 meV per atom in nine of ten, but about one magnetic run in fifty ended in another state."}, "notes": ["A learned potential took the relaxation's first steps, and DFT finished it. No distortion of lower symmetry was looked for, except any that an order of spins or orbitals brings, so the crystal may be unstable against one.", "The hull is built from a list of measured and predicted phases of these elements, in the same method. Most of those were relaxed by a learned potential and then loosely by DFT, which in a few left the potential's cell as it was.", "A label such as La1 counts that element's sites, in the structure's order.", "Our list of phases has no other structure of this formula, so none was compared.", "The gap in r²SCAN is typically 20 to 30% too narrow, by our tests."], "structure": {"cell": {"a": 4.246, "b": 9.159, "c": 7.363}, "sites": [["La", "2a", 0, 0.1533, 0], ["La", "2b", 0.5, 0.2811, 0.4156], ["O", "2a", 0, 0.2336, 0.2916], ["Se", "2b", 0.5, 0.034, 0.7024], ["Cl", "2a", 0, 0.3623, 0.6868], ["Cl", "2b", 0.5, 0.3741, 0.0305]], "relaxed_in": "r²SCAN", "before_relaxation": {"source": "a calculated one from the Alexandria database", "space_group": "Pmc2_1", "cell": {"a": 4.245, "b": 9.356, "c": 7.38}, "sites": [["La", "2a", 0, 0.1548, 0], ["La", "2b", 0.5, 0.272, 0.4165], ["O", "2a", 0, 0.2306, 0.2915], ["Se", "2b", 0.5, 0.0316, 0.7037], ["Cl", "2a", 0, 0.3558, 0.6845], ["Cl", "2b", 0.5, 0.3702, 0.0341]]}}, "values": {"formation_energy_eV_per_atom": -2.953, "energy_above_hull_meV_per_atom": 80, "cohesive_energy_eV_per_atom": 5.59, "band_gap_eV": 2.37, "gap_is_direct": true, "least_direct_gap_eV": 2.37, "density_g_per_cm3": 5.15, "volume_Å3_per_atom": 23.86, "magnetic_order": "none", "dimensions_of_bonding": 3, "is_polar": true, "nearest_neighbours_Å": {"La–O": 2.27, "La–Cl": 2.94, "La–Se": 3.09}, "neighbours": {"La1": "1 O at 2.27 Å, 3 Cl (2 at 2.94 and 1 at 3.00 Å) and 4 Se (2 at 3.11 and 2 at 3.24 Å)", "La2": "2 O at 2.35 Å (129° apart), 4 Cl (1 at 2.96, 2 at 3.01 and 1 at 3.27 Å) and 2 Se at 3.09 and 3.29 Å", "O": "3 La (1 at 2.27 and 2 at 2.35 Å)", "Se": "6 La at 3.09 to 3.29 Å", "Cl1": "3 La (1 at 3.00 and 2 at 3.01 Å)", "Cl2": "4 La (2 at 2.94, 1 at 2.96 and 1 at 3.27 Å)"}, "shortest_distances_of_other_pairs_Å": {"La–La": 3.9}, "lowest_mixture_of_other_formulas": [{"formula": "LaOCl", "space_group": "P4/nmm", "share_of_atoms": 0.5, "formation_energy_eV_per_atom": -3.51, "structure_is_from": "the Materials Project"}, {"formula": "LaSeCl", "space_group": "Pnma", "share_of_atoms": 0.5, "formation_energy_eV_per_atom": -2.555, "structure_is_from": "the Materials Project"}], "energy_above_that_mixture_meV_per_atom": 80}, "notes_on_the_results": {"notes": ["Through its 1 O, 4 Se and 3 Cl, La1 shares faces with 4 La, edges with 6 La, and corners with 6 La. Through its 2 O, 2 Se and 4 Cl, La2 shares faces with 2 La, edges with 6 La, and corners with 6 La.", "The formation energy is relative to double hcp La, O₂ molecules, trigonal Se and Cl₂ molecules.", "No moments survive from a start with parallel spins.", "The band gap is direct, at Γ. The conduction bands are as low at the zone-boundary point k = (0, 0.5, 0), to within 0.01 eV. Here k is in the reciprocal axes of the conventional cell."]}, "run_times": {"relaxation_and_ground_state": ["The learned potential PET-MAD, first guess at the structure, which DFT may not use (12 atoms): 9 s on 4 vCPUs (AMD EPYC).", "r²SCAN single point, 2 runs (12 atoms): 27 s (36 k-points, spin-polarised) and 44 s (144 k-points) on 4 vCPUs (Intel Xeon).", "r²SCAN relaxation (12 atoms, 36 k-points, 6 steps): 38 s on 4 vCPUs (Intel Xeon).", "r²SCAN single point with band energies (12 atoms, 36 k-points, bands at 68 k-points): 34 s on 16 vCPUs (Intel Xeon).", "r²SCAN single point with band energies (12 atoms, 36 k-points, bands at 15 k-points): 25 s on 4 vCPUs (Intel Xeon).", "Together these used 19 vCPU-minutes."]}}